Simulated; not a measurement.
{"formula": "Na3Pr2TmSe6", "space_group": "C2/m", "property": "Bader charges", "method": {"name": "r²SCAN+rVV10, with Bader's analysis of the density", "program": "our DFT code", "known_error": "In our tests on ten compounds of lanthanides with 4f in the core, our DFT code's charge on the lanthanide was 0.03 to 0.08 e higher than VASP's, and no other element's differed by more."}, "notes": ["A Bader charge is not an oxidation state: in a salt it's usually smaller, and in an alloy it also counts how the atoms share the space.", "Our own script averages the atoms' charges, and gives any maximum of the density on a bond between two like atoms of a non-metal or metalloid to those atoms.", "The remaining notes are on the crystal's structure and ground state.", "Pr and Tm are calculated as trivalent, with their 4f electrons held in the core, so those moments and levels are left out. Their PAW files are pslibrary's, regenerated with an added f projector that was set by agreement with VASP.", "Tm's empty 4f level may really lie below the conduction band, and narrow the gap.", "The gap in r²SCAN+rVV10 is usually too narrow, unless a real 4f level lies inside it."], "structure": {"cell": {"a": 7.286, "b": 12.622, "c": 7.295, "beta": 109.5}, "sites": [["Na", "2a", 0, 0, 0], ["Na", "4g", 0, 0.3316, 0], ["Pr", "4h", 0, 0.1663, 0.5], ["Tm", "2d", 0, 0.5, 0.5], ["Se", "4i", 0.2595, 0, 0.7369], ["Se", "8j", 0.2393, 0.3399, 0.7381]], "relaxed_in": "r²SCAN+rVV10", "starting_structure": "a calculated one from the Alexandria database"}, "values": {"mean_charges_e": {"Na": 0.86, "Pr": 1.88, "Tm": 1.92, "Se": -1.38}, "mean_basin_volumes_Å3": {"Na": 9.6, "Pr": 20.4, "Tm": 15.3, "Se": 38.5}}, "ground_state": {"method": "r²SCAN+rVV10", "program": "our DFT code", "energy_above_hull_meV_per_atom": 8, "magnetic_order_without_4f_moments": "none"}, "run_times": {"this_property": ["Our DFT code, r²SCAN+rVV10 single point with Bader charges (12 atoms, 5×5×5 k-mesh): 18 s on 16 vCPUs (Intel Xeon)."]}}